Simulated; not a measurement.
{"formula": "Gd2SeCl4", "space_group": "C2/c", "property": "band gap", "method": {"name": "HSE06, without phonons or spin–orbit coupling", "program": "dft", "known_error": "In our tests on 150 semiconductors to which it gave 1 to 4 eV, HSE06 missed the measured gap by 0.3 eV on average, and was up to about 1 eV too narrow in ionic ones."}, "notes": ["HSE06 with spin–orbit coupling isn't set up here for magnets.", "Coordinates of k are in the reciprocal axes of the conventional cell.", "The remaining notes are on the crystal's structure and ground state.", "r²SCAN can choose the wrong magnetic order, or give one to a crystal that really has none."], "caution": "The crystal's structure or ground state is in some doubt; see the notes after the results.", "values": {"band_gap_eV": 4.0, "gap_type": "indirect, but nearly direct", "valence_top_at": "Γ", "conduction_bottom_at": "zone-boundary point k = (0.5, 0.5, 0)", "least_direct_gap_eV": 4.03, "least_direct_gap_at": "zone-boundary point k = (0.5, 0.5, 0)", "band_gap_with_spin_orbit_eV": null}, "structure": {"cell": {"a": 15.639, "b": 6.415, "c": 7.042, "beta": 97.63}, "sites": [["Gd", "8f", 0.1129, 0.2095, 0.0824], ["Se", "4e", 0, 0.9298, 0.25], ["Cl", "8f", 0.092, 0.4082, 0.4155], ["Cl", "8f", 0.2198, 0.0772, 0.8235]], "relaxed_in": "r²SCAN", "starting_structure": "a calculated one from the Open Quantum Materials Database"}, "ground_state": {"method": "r²SCAN", "program": "dft", "energy_above_hull_meV_per_atom": 7, "band_gap_eV": 2.46, "magnetic_order": "antiferromagnetic", "kind_of_order_is_decided_in_this_method": false}, "notes_on_the_results": {"notes": ["The remaining notes are on the crystal's structure and ground state.", "The magnetic order is undecided, since the lowest states are too close to rank with confidence."]}, "run_times": {"this_property": ["HSE06 single point with band energies (14 atoms, 30 k-points, bands at 4 k-points, spin-polarised): 1.8 min on 16 vCPUs (Intel Xeon)."]}}